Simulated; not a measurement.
{"formula": "Hg2Cd2ZnTe5", "space_group": "I-4m2", "property": "phonon spectrum", "method": {"name": "harmonic phonons by finite displacements in r²SCAN+rVV10", "program": "Our DFT code for the forces and phonopy 4.13 for the interpolation, with our own scripts for the force constants and sums", "known_error": "In our tests of r²SCAN, 11 of 136 crystals with a measured structure had an imaginary mode, and in 7 crystals whose lowest mode was at 20i to 73i cm⁻¹, VASP's lay within 9 cm⁻¹ of it."}, "notes": ["The force constants are from frozen waves at 4 distinct wavevectors, on a superlattice that is at least 9 Å across.", "The LO–TO splitting is from Born charges and ε∞ found by perturbation theory in our DFT code with r²SCAN.", "The optical frequencies at Γ are without the shift of the longitudinal modes.", "The dispersion's lines are in the reciprocal axes of the conventional cell, and run from Γ up to the wave that doubles the primitive cell. A point with * is interpolated, which is least sure for the lowest branches, and can make a real mode imaginary. At ζ = 0 the longitudinal modes have their shift for that direction. On a superlattice under 10 Å across, a low mode with * can be off by half or more, as one was in our test of HfVGe. Here the interpolation may well make the lowest modes too soft.", "A negative frequency is an imaginary one.", "Wavevectors q are in the reciprocal axes of the conventional cell.", "The values leave out spin–orbit coupling.", "The remaining notes are on the crystal's structure and ground state.", "The ground state's two gaps alone don't show whether spin–orbit coupling has inverted the bands.", "With spin–orbit coupling a gap in r²SCAN+rVV10 is usually too narrow, unless the bands are inverted, so it needn't be nearer the real one than the gap without."], "caution": "Some of these results are doubtful; see the notes after them.", "structure": {"cell": {"a": 4.536, "c": 32.356}, "sites": [["Hg", "4e", 0, 0, 0.1985], ["Cd", "4e", 0, 0, 0.4046], ["Zn", "2a", 0, 0, 0], ["Te", "2c", 0, 0.5, 0.25], ["Te", "4f", 0, 0.5, 0.0438], ["Te", "4f", 0, 0.5, 0.6467]], "relaxed_in": "r²SCAN+rVV10", "starting_structure": "a calculated one, made by putting other elements into a structure from the Materials Project or the Crystallography Open Database and relaxing it with the learned potential PET-OMat"}, "values": {"has_imaginary_modes": null, "highest_frequency_cm-1": 181, "optical_frequencies_at_gamma_cm-1": [14, 14, 23, 23, 31, 31, 45, 45, 58, 58, 96, 115, 115, 116, 128, 128, 128, 135, 147, 147, 148, 148, 148, 162, 162, 162, 175], "highest_longitudinal_frequency_at_gamma_cm-1": 181, "frequencies_at_zone_boundary_cm-1": {"q = (1/2, 1/2, 0)": [13, 14, 18, 25, 34, 36, 43, 51, 51, 60, 88, 103, 105, 123, 125, 128, 129, 133, 138, 141, 141, 142, 144, 146, 148, 150, 157, 162, 162, 162], "q = (0, 0, 1)": [14, 14, 15, 15, 18, 18, 28, 30, 30, 32, 45, 45, 80, 86, 115, 115, 120, 128, 128, 133, 139, 147, 147, 148, 148, 156, 162, 162, 162, 181], "q = (1/2, 0, 1/2)": [16, 16, 22, 25, 27, 34, 35, 43, 45, 47, 77, 85, 91, 110, 112, 121, 122, 130, 132, 137, 142, 144, 146, 147, 147, 154, 160, 161, 163, 163]}, "dispersion_cm-1": {"(ζ, 0, 0)": {"ζ = 0": [0, 0, 0, 14, 14, 23, 23, 31, 31, 45, 45, 58, 58, 96, 115, 116, 125, 128, 128, 128, 135, 147, 147, 148, 148, 154, 162, 162, 171, 175], "ζ = 1/2*": [16, 17, 22, 25, 27, 34, 35, 43, 45, 47, 77, 85, 91, 110, 112, 121, 122, 130, 132, 137, 142, 144, 146, 147, 147, 154, 160, 161, 163, 163], "ζ = 1": [14, 14, 15, 15, 18, 18, 28, 30, 30, 32, 45, 45, 80, 86, 115, 115, 120, 128, 128, 133, 139, 147, 147, 148, 148, 156, 162, 162, 162, 181]}, "(ζ, ζ, 0)": {"ζ = 0": [0, 0, 0, 14, 14, 23, 23, 31, 31, 45, 45, 58, 58, 96, 115, 116, 125, 128, 128, 128, 135, 147, 147, 148, 148, 154, 162, 162, 171, 175], "ζ = 1/4*": [-21, 16, 16, 30, 32, 32, 45, 46, 59, 68, 68, 81, 81, 98, 116, 127, 129, 129, 130, 131, 137, 140, 147, 150, 153, 155, 157, 157, 165, 170], "ζ = 1/2": [13, 14, 18, 25, 34, 36, 43, 51, 51, 60, 88, 103, 105, 123, 125, 128, 129, 133, 138, 141, 141, 142, 144, 146, 148, 150, 157, 162, 162, 162]}, "(0, 0, ζ)": {"ζ = 0": [0, 0, 0, 14, 14, 23, 23, 31, 31, 45, 45, 58, 59, 96, 115, 115, 116, 128, 128, 135, 138, 147, 147, 148, 148, 156, 162, 162, 162, 181], "ζ = 1/2*": [9, 9, 14, 14, 15, 21, 21, 30, 30, 45, 45, 45, 71, 92, 115, 115, 118, 128, 128, 134, 138, 147, 147, 148, 148, 156, 162, 162, 162, 181], "ζ = 1": [14, 14, 15, 15, 18, 18, 28, 30, 30, 32, 45, 45, 80, 86, 115, 115, 120, 128, 128, 133, 139, 147, 147, 148, 148, 156, 162, 162, 162, 181]}}, "density_of_states": {"bin_width_cm-1": 10, "percent_of_modes": [1, 5, 7, 8, 6, 4, 3, 3, 3, 3, 2, 4, 10, 9, 12, 10, 7, 1, 0], "percent_imaginary": 2.1}, "mean_frequency_cm-1": null, "zero_point_energy_meV_per_atom": null, "vibrational_entropy_J_per_K_mol_atoms": null, "isochoric_heat_capacity_J_per_K_mol_atoms": null}, "ground_state": {"method": "r²SCAN+rVV10", "program": "our DFT code", "energy_above_hull_meV_per_atom": 11, "magnetic_order": "none"}, "notes_on_the_results": {"notes": ["It isn't settled whether any mode is imaginary. Although no mode is imaginary at the wavevectors that were calculated, the interpolation makes 2.1% of the modes between them imaginary, down to 21i cm⁻¹. Calculated directly at q = (1/3, 1/3, 0), where it gave 21i, the lowest mode is 19 cm⁻¹. The interpolation dips at q = (1/6, 1/6, 2/3) too, where there is no direct result.", "The zone's boundary is listed only where a wave doubles the cell. The softest mode there has 77% of its kinetic energy on Hg and 23% on Te. Hg moves furthest.", "The sums over the modes don't count as values, since they need every mode to be real, which is in doubt. With every imaginary mode, which is 2.1% of all, taken as a real one of the same size, the sums over the zone give a mean frequency of 99 cm⁻¹, a zero-point energy of 18.3 meV per atom, and at 298 K an entropy of 49.8 and a heat capacity of 24.4 J/(K·mol of atoms).", "The remaining notes are on the crystal's structure and ground state.", "In r²SCAN+rVV10, a gap as narrow as this crystal's is often half the real one, or less."]}, "run_times": {"this_property": ["Our DFT code, r²SCAN+rVV10 single point, 2 runs (10 atoms): 37 s (200 k-points) and 44 s (243 k-points) on 4 vCPUs (AMD EPYC).", "Our DFT code, r²SCAN+rVV10 single point, 63 runs: from 27 s (10 atoms, 200 k-points) to 3.0 min (30 atoms, 81 k-points) on 16 vCPUs (AMD EPYC), summing to 85 min.", "Our DFT code, r²SCAN DFPT permittivity and Born charges with their ground state (10 atoms, 128 k-points, further k-points of its own for the field's response): 52 s on 16 vCPUs (AMD EPYC).", "phonopy, phonon spectrum and thermal properties from given force constants (10 atoms): 3 s on 4 vCPUs (AMD EPYC).", "phonopy, phonon density of states from given force constants (10 atoms): 2 s on 4 vCPUs (AMD EPYC).", "phonopy, phonon dispersion from given force constants (10 atoms): 2 s on 4 vCPUs (AMD EPYC).", "Together these used 23 vCPU-hours."]}}